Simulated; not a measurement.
{"formula": "Ca5Mn8O13", "space_group": "R3m", "property": "electric field gradients and quadrupole couplings", "method": {"name": "r²SCAN+U (U = 1.7 eV on Mn)", "program": "dft", "known_error": "In our tests on 74 crystals, none a known magnet or with a U, 83 quadrupole couplings lay typically 10% from the measured ones, but small ones can be far off, and in four salts with nearly degenerate d orbitals Fe's Mössbauer splittings were mostly 1.6 to 3 times too large."}, "notes": ["The gradients are for atoms at rest. Vzz is the tensor's principal value of largest size. A coupling is the size of eQVzz/h, for the isotope's tabulated quadrupole moment Q (Stone, IAEA, INDC(NDS)-0833, 2021). A site's number counts its element's sites in the structure's order.", "The gradients are those of the magnetic state, whose order, uneven filling of the orbitals or slight distortion can give a site a gradient or an asymmetry that the structure's symmetry forbids. Where it makes a site's atoms differ, the largest is given. An NQR line leaves out the hyperfine field of that order, which would split it.", "The remaining notes are on the crystal's structure and ground state.", "In our tests on oxides of divalent Mn or Ni, the gap in r²SCAN with a U was mostly too narrow, by up to 1.8 eV.", "r²SCAN+U can choose the wrong magnetic order, or give one to a crystal that really has none."], "caution": "The crystal's structure or ground state is in some doubt; see the notes after the results.", "values": {"sites": {"Ca1": {"Vzz_1e21_V_per_m2": -1.2, "asymmetry": 0.0, "isotope": "43Ca", "quadrupole_coupling_size_MHz": 1.19, "highest_NQR_line_MHz": 0.254}, "Ca2": {"Vzz_1e21_V_per_m2": -1.21, "asymmetry": 0.0, "isotope": "43Ca", "quadrupole_coupling_size_MHz": 1.19, "highest_NQR_line_MHz": 0.255}, "Ca3": {"Vzz_1e21_V_per_m2": -1.5, "asymmetry": 0.0, "isotope": "43Ca", "quadrupole_coupling_size_MHz": 1.48, "highest_NQR_line_MHz": 0.317}, "Ca4": {"Vzz_1e21_V_per_m2": -1.36, "asymmetry": 0.0, "isotope": "43Ca", "quadrupole_coupling_size_MHz": 1.34, "highest_NQR_line_MHz": 0.287}, "Ca5": {"Vzz_1e21_V_per_m2": -1.35, "asymmetry": 0.0, "isotope": "43Ca", "quadrupole_coupling_size_MHz": 1.34, "highest_NQR_line_MHz": 0.286}, "Mn1": {"Vzz_1e21_V_per_m2": 1.36, "asymmetry": 0.0, "Vzz_axis": "along c", "isotope": "55Mn", "quadrupole_coupling_size_MHz": 10.8, "highest_NQR_line_MHz": 3.25}, "Mn2": {"Vzz_1e21_V_per_m2": 1.17, "asymmetry": 0.0, "Vzz_axis": "along c", "isotope": "55Mn", "quadrupole_coupling_size_MHz": 9.34, "highest_NQR_line_MHz": 2.8}, "Mn3": {"Vzz_1e21_V_per_m2": 1.17, "asymmetry": 0.0, "Vzz_axis": "along c", "isotope": "55Mn", "quadrupole_coupling_size_MHz": 9.33, "highest_NQR_line_MHz": 2.8}, "Mn4": {"Vzz_1e21_V_per_m2": 1.17, "asymmetry": 0.0, "Vzz_axis": "along c", "isotope": "55Mn", "quadrupole_coupling_size_MHz": 9.32, "highest_NQR_line_MHz": 2.8}, "Mn5": {"Vzz_1e21_V_per_m2": 1.36, "asymmetry": 0.0, "Vzz_axis": "along c", "isotope": "55Mn", "quadrupole_coupling_size_MHz": 10.8, "highest_NQR_line_MHz": 3.25}, "Mn6": {"Vzz_1e21_V_per_m2": 1.17, "asymmetry": 0.0, "Vzz_axis": "along c", "isotope": "55Mn", "quadrupole_coupling_size_MHz": 9.33, "highest_NQR_line_MHz": 2.8}, "Mn7": {"Vzz_1e21_V_per_m2": 0.97, "asymmetry": 0.0, "Vzz_axis": "along c", "isotope": "55Mn", "quadrupole_coupling_size_MHz": 7.73, "highest_NQR_line_MHz": 2.32}, "Mn8": {"Vzz_1e21_V_per_m2": 1.36, "asymmetry": 0.0, "Vzz_axis": "along c", "isotope": "55Mn", "quadrupole_coupling_size_MHz": 10.8, "highest_NQR_line_MHz": 3.25}, "O1": {"Vzz_1e21_V_per_m2": -1.47, "asymmetry": 0.0, "isotope": "17O", "quadrupole_coupling_size_MHz": 0.909, "highest_NQR_line_MHz": 0.273}, "O2": {"Vzz_1e21_V_per_m2": -0.34, "asymmetry": 0.0, "isotope": "17O", "quadrupole_coupling_size_MHz": 0.209, "highest_NQR_line_MHz": 0.063}, "O3": {"Vzz_1e21_V_per_m2": -0.33, "asymmetry": 0.0, "isotope": "17O", "quadrupole_coupling_size_MHz": 0.206, "highest_NQR_line_MHz": 0.062}, "O4": {"Vzz_1e21_V_per_m2": -1.45, "asymmetry": 0.0, "isotope": "17O", "quadrupole_coupling_size_MHz": 0.901, "highest_NQR_line_MHz": 0.27}, "O5": {"Vzz_1e21_V_per_m2": -0.34, "asymmetry": 0.0, "isotope": "17O", "quadrupole_coupling_size_MHz": 0.211, "highest_NQR_line_MHz": 0.063}, "O6": {"Vzz_1e21_V_per_m2": -0.34, "asymmetry": 0.0, "isotope": "17O", "quadrupole_coupling_size_MHz": 0.213, "highest_NQR_line_MHz": 0.064}, "O7": {"Vzz_1e21_V_per_m2": 0.64, "asymmetry": 0.0, "isotope": "17O", "quadrupole_coupling_size_MHz": 0.393, "highest_NQR_line_MHz": 0.118}, "O8": {"Vzz_1e21_V_per_m2": -1.46, "asymmetry": 0.0, "isotope": "17O", "quadrupole_coupling_size_MHz": 0.901, "highest_NQR_line_MHz": 0.27}, "O9": {"Vzz_1e21_V_per_m2": -0.34, "asymmetry": 0.0, "isotope": "17O", "quadrupole_coupling_size_MHz": 0.21, "highest_NQR_line_MHz": 0.063}, "O10": {"Vzz_1e21_V_per_m2": -0.34, "asymmetry": 0.0, "isotope": "17O", "quadrupole_coupling_size_MHz": 0.212, "highest_NQR_line_MHz": 0.064}, "O11": {"Vzz_1e21_V_per_m2": 0.63, "asymmetry": 0.0, "isotope": "17O", "quadrupole_coupling_size_MHz": 0.392, "highest_NQR_line_MHz": 0.117}, "O12": {"Vzz_1e21_V_per_m2": -1.46, "asymmetry": 0.0, "isotope": "17O", "quadrupole_coupling_size_MHz": 0.904, "highest_NQR_line_MHz": 0.271}, "O13": {"Vzz_1e21_V_per_m2": -1.46, "asymmetry": 0.0, "isotope": "17O", "quadrupole_coupling_size_MHz": 0.904, "highest_NQR_line_MHz": 0.271}}}, "structure": {"cell": {"a": 3.256, "c": 101.618}, "sites": [["Ca", "3a", 0, 0, 0], ["Ca", "3a", 0, 0, 0.0764], ["Ca", "3a", 0, 0, 0.1564], ["Ca", "3a", 0, 0, 0.4618], ["Ca", "3a", 0, 0, 0.8509], ["Mn", "3a", 0, 0, 0.2345], ["Mn", "3a", 0, 0, 0.3073], ["Mn", "3a", 0, 0, 0.3836], ["Mn", "3a", 0, 0, 0.5436], ["Mn", "3a", 0, 0, 0.6164], ["Mn", "3a", 0, 0, 0.6927], ["Mn", "3a", 0, 0, 0.7691], ["Mn", "3a", 0, 0, 0.9254], ["O", "3a", 0, 0, 0.0382], ["O", "3a", 0, 0, 0.1148], ["O", "3a", 0, 0, 0.1979], ["O", "3a", 0, 0, 0.2709], ["O", "3a", 0, 0, 0.347], ["O", "3a", 0, 0, 0.4234], ["O", "3a", 0, 0, 0.5036], ["O", "3a", 0, 0, 0.58], ["O", "3a", 0, 0, 0.653], ["O", "3a", 0, 0, 0.7293], ["O", "3a", 0, 0, 0.8091], ["O", "3a", 0, 0, 0.8891], ["O", "3a", 0, 0, 0.9618]], "relaxed_in": "r²SCAN+U (U = 1.7 eV on Mn)", "starting_structure": "a calculated one from the Materials Project"}, "ground_state": {"method": "r²SCAN+U", "program": "dft", "energy_above_hull_meV_per_atom": 24, "magnetic_order": "ferrimagnetic", "kind_of_order_is_decided_in_this_method": false}, "notes_on_the_results": {"notes": ["By Löwdin's projections, Mn1's d orbitals hold 5.27 electrons, and dxy + dx²−y² − (dxz + dyz)/2 − dz² is +0.01, with z along the axis of Vzz; Mn5's d orbitals hold 5.27 electrons, and dxy + dx²−y² − (dxz + dyz)/2 − dz² is +0.01, with z along the axis of Vzz; Mn8's d orbitals hold 5.27 electrons, and dxy + dx²−y² − (dxz + dyz)/2 − dz² is +0.01, with z along the axis of Vzz. These counts move charge from anions to cations, so they compare only between sites with like neighbours, and to about 0.03 electron. A positive imbalance makes Vzz more positive, but uneven p orbitals, which aren't counted, often outweigh it.", "The remaining notes are on the crystal's structure and ground state.", "The magnetic order is undecided, since the lowest states are too close to rank with confidence. Its opposed Mn moments are equal, as in an antiferromagnet, and it counts as ferrimagnetic only because no symmetry relates their sites."]}, "run_times": {"this_property": ["r²SCAN+U single point with electric field gradients (26 atoms, 338 k-points, spin-polarised): 3.2 min on 16 vCPUs (AMD EPYC).", "r²SCAN+U single point (26 atoms, 338 k-points, spin-polarised): 3.2 min on 16 vCPUs (AMD EPYC).", "Together these used 1.7 vCPU-hours."]}}